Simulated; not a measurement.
{"material": "amorphous SiO₂/largely crystalline HfO₂ with an oxide layer of 50% Mo and 50% Y", "family": "dipole layers between amorphous silica and largely crystalline hafnia", "design": {"dopant": "Y", "codopant": "Mo", "share": 50}, "added_cations_1e14_per_cm2": {"Mo": 3.63, "Y": 3.63}, "method": "Learned potentials made this structure. NEP89 quenched the two films, and PET-MAD relaxed them, and then, with every mass set to 25 u, melted the middle of the stack at 5000 K, held it at 3200 K for 4.5 ps, cooled it to 1400 K in 9 ps and then to 100 K, and relaxed it. r²SCAN at 500 eV (PAW, Γ point, dipole correction) then relaxed it for up to 12 steps, towards 0.12 eV/Å. Atoms tagged 0 stayed where the potentials put them, and those tagged 2 moved as one body. The undoped stacks' and crystalline oxides' values were calculated beforehand in the DFT code, with the same PAW files. A threshold shift is the vacuum step of a blank, which is the same stack with a layer of HfO₂, less this stack's.", "check_against_measurements": "This method missed its check: for six elements, differences between mean shifts were 0.32 V off, where 0.25 was allowed and predicting no change gives 0.44. That supports a large change's direction, and not its size. The other quantities are unchecked. No measured shift was compared for Mo. Measured with Y alone, in other stacks: −0.14 V for 0.1 nm of its oxide, and −0.22 V for 0.7 nm (Zheng et al., IEEE Transactions on Electron Devices, 2022).", "limits": "There is no silicon channel, gate metal or fixed charge, and the layer was put at the interface by hand. The potentials have no explicit long-range electrostatics. PET-MAD's energies favour large dipoles more than r²SCAN's do, so it probably exaggerates differences between layers. The slab's free faces can set its gap. The melt's height is fixed by an assumed volume for each oxide, which the added thickness mostly repeats.", "note": "This is one small glass. Its step scatters from glass to glass by 0.6 to 1.2 V, depending on the layer, so only the mean of many is a prediction. A state's shares are as the DFT code divides it among the atoms, and another division would give other shares.", "zero_of_the_shifts": "The blank only adds HfO₂ to HfO₂, which should shift nothing, yet its vacuum step lies 0.26 ± 0.05 V from that of the stack with no layer, for an unknown cause. So the zero of these shifts is unsure by about that much, and those from the blank were mostly more negative than the measured ones. This layer's mean shift is negative from the blank and positive from the stack with no layer, so the calculation doesn't show which way it moves a threshold.", "threshold_shift_of_all_cells_V": {"mean": -0.226, "standard_error": 0.074, "cells": 128, "mean_from_the_stack_with_no_layer": 0.039}, "r2SCAN": {"vacuum_step_hafnia_less_silica_eV": -0.784, "slab_gap_eV": 2.046, "highest_filled_state_shares": {"O": 0.95, "Si": 0.0, "Hf": 0.05, "Y": 0.0, "Mo": 0.0}, "lowest_empty_state_shares": {"O": 0.38, "Si": 0.0, "Hf": 0.02, "Y": 0.03, "Mo": 0.57}, "threshold_shift_V": -0.611, "largest_force_left_eV_per_angstrom": 0.113, "dopants": {"Mo": {"effective_coordination_number": 4.06, "oxygen_bond_angstrom": 1.784, "share_of_its_oxygens_on_Si": 0.17, "share_of_its_oxygens_on_Hf": 0.33}, "Y": {"effective_coordination_number": 5.12, "oxygen_bond_angstrom": 2.245, "share_of_its_oxygens_on_Si": 0.3, "share_of_its_oxygens_on_Hf": 0.35}}, "Si_O_Si_bridges": 44, "oxygens_on_one_Si": 8, "O_O_bonds": 0}, "structure_from_the_learned_potentials": {"cell_angstrom": [10.5, 10.5, 30.0], "elements": "O O Si O Si O O O O O Si Si O O O O O O O Si O O Si O O O O O Si O O O O Si O Si O Si O O Si O O O Si O O O Si O Si Si Si Si Si O O O O O O O O O Si Si Si Si O Si O Si O O O Hf O O O O O O O Hf Hf O O O O O Hf Hf O O O O O O Hf Hf O O Hf O Hf O O Hf Hf O Hf Hf O O Hf O Hf O O Hf O O O O O O Hf O Hf O O Hf O O O Hf O Hf Hf O O Hf Hf O O O Y O O O O Mo O O Y O O O Y O Mo O O O Mo Mo O O Y O", "tags": "11101100100001111100010011001010101110101001101101000000001100000111111121221212111222211121221111211111122112211222122221212222112211121122211211111111111111111111111111", "positions_angstrom": [[1.985, 3.673, 12.025], [10.214, 4.695, 9.544], [2.352, 0.412, 9.458], [2.556, 7.418, 8.726], [2.566, 2.228, 11.675], [9.26, 9.828, 12.104], [2.048, 0.667, 7.899], [3.734, 3.728, 5.965], [1.598, 9.542, 9.876], [0.396, 8.59, 7.681], [4.088, 7.032, 8.376], [5.14, 9.681, 6.847], [4.251, 5.845, 7.288], [2.347, 1.298, 12.972], [4.856, 0.154, 12.19], [7.897, 4.131, 12.54], [0.065, 7.404, 9.848], [0.776, 5.841, 11.695], [7.866, 5.01, 7.576], [4.957, 4.532, 6.65], [5.914, 10.472, 8.048], [8.295, 0.008, 9.141], [1.022, 4.642, 8.539], [4.654, 8.32, 7.586], [6.406, 1.419, 10.358], [6.61, 8.905, 10.278], [7.579, 8.41, 7.877], [7.849, 2.363, 8.316], [9.114, 0.893, 12.32], [9.134, 9.117, 5.805], [10.263, 1.526, 13.36], [1.551, 3.405, 7.627], [7.126, 4.274, 9.964], [1.189, 8.236, 9.03], [6.488, 9.352, 13.563], [10.163, 6.007, 10.527], [4.675, 8.073, 12.08], [7.139, 3.821, 8.396], [3.493, 5.792, 11.781], [9.204, 5.132, 5.433], [2.152, 5.077, 11.276], [6.347, 9.361, 5.771], [3.873, 10.435, 6.174], [2.214, 4.919, 9.637], [4.867, 9.32, 13.087], [7.524, 7.031, 5.69], [6.21, 6.025, 11.784], [1.773, 1.604, 10.394], [2.306, 0.413, 6.315], [3.948, 0.312, 9.752], [7.704, 5.474, 6.028], [7.001, 9.549, 8.871], [0.225, 5.644, 5.821], [2.143, 3.384, 6.085], [7.676, 8.526, 6.252], [5.615, 3.677, 7.867], [6.231, 4.824, 5.621], [2.024, 1.841, 5.582], [4.852, 6.692, 9.733], [8.98, 1.759, 10.915], [0.423, 7.21, 5.365], [0.58, 5.734, 7.415], [1.295, 9.807, 5.65], [1.266, 4.502, 5.256], [0.193, 8.676, 6.09], [4.776, 6.659, 11.341], [7.437, 5.036, 11.341], [7.916, 1.458, 9.707], [8.634, 6.2, 11.058], [1.218, 1.304, 14.136], [4.131, 2.398, 11.276], [4.926, 1.036, 10.849], [9.143, 6.867, 22.909], [3.15, 3.02, 17.707], [7.393, 9.62, 24.682], [5.646, 8.331, 24.303], [3.728, 3.086, 20.312], [2.147, 4.348, 22.719], [3.622, 8.334, 20.374], [3.897, 1.937, 24.741], [0.639, 8.657, 19.713], [6.858, 2.577, 21.025], [5.373, 5.114, 18.644], [9.149, 3.089, 24.307], [0.394, 0.503, 23.208], [5.651, 4.339, 22.722], [0.399, 1.938, 24.736], [5.734, 2.506, 18.717], [6.048, 7.814, 19.647], [9.622, 5.33, 18.287], [9.144, 8.332, 24.301], [9.145, 9.123, 20.223], [3.89, 9.622, 24.677], [7.394, 7.18, 24.729], [3.95, 0.329, 20.955], [3.748, 0.489, 17.185], [4.094, 5.577, 21.056], [7.258, 5.336, 21.052], [7.395, 5.748, 23.203], [7.374, 1.503, 19.55], [7.807, 2.866, 17.044], [7.217, 7.219, 16.577], [5.467, 9.392, 20.702], [1.387, 2.725, 14.986], [2.092, 9.656, 20.619], [3.892, 7.182, 24.729], [3.895, 4.377, 24.674], [2.255, 4.554, 20.605], [2.94, 9.561, 16.1], [0.39, 9.623, 24.673], [3.893, 5.751, 23.203], [6.437, 8.687, 17.787], [0.8, 3.26, 20.342], [7.399, 1.935, 24.744], [3.895, 0.503, 23.215], [0.396, 4.378, 24.67], [0.339, 1.618, 19.497], [5.649, 9.59, 22.724], [2.146, 6.87, 22.905], [5.649, 3.086, 24.309], [2.148, 1.618, 22.92], [0.276, 2.598, 17.556], [5.644, 6.864, 22.912], [7.373, 10.348, 20.968], [2.142, 9.594, 22.719], [9.147, 4.343, 22.719], [2.148, 3.089, 24.305], [5.648, 1.614, 22.927], [3.995, 1.368, 18.968], [6.762, 4.68, 15.286], [9.146, 1.618, 22.923], [7.396, 0.501, 23.216], [0.505, 5.663, 21.12], [9.174, 0.626, 19.222], [5.732, 10.491, 18.992], [2.144, 8.334, 24.298], [2.381, 5.93, 19.062], [5.607, 4.083, 20.529], [0.394, 5.753, 23.197], [7.399, 4.376, 24.677], [9.139, 9.593, 22.722], [9.145, 5.163, 20.435], [4.255, 6.777, 19.1], [0.395, 7.182, 24.725], [8.778, 3.257, 19.357], [7.989, 6.972, 13.78], [0.695, 7.042, 18.195], [9.046, 7.154, 20.14], [1.475, 0.118, 15.155], [7.755, 1.246, 13.17], [8.24, 8.988, 18.47], [6.813, 6.482, 14.995], [8.554, 0.343, 15.488], [1.704, 8.302, 16.893], [8.138, 3.15, 14.352], [3.816, 4.164, 15.45], [3.912, 9.349, 14.347], [1.48, 5.124, 16.62], [7.819, 8.319, 11.926], [2.052, 0.627, 19.18], [9.365, 3.708, 17.428], [9.523, 4.271, 15.753], [4.478, 7.957, 17.518], [0.399, 0.321, 21.133], [6.978, 0.296, 14.872], [2.337, 3.684, 16.243], [6.137, 9.881, 16.152], [5.239, 6.91, 14.554], [5.554, 3.655, 16.901], [6.26, 1.923, 15.141]]}, "structure_after_r2SCAN": {"cell_angstrom": [10.5, 10.5, 30.0], "elements": "O O Si O Si O O O O O Si Si O O O O O O O Si O O Si O O O O O Si O O O O Si O Si O Si O O Si O O O Si O O O Si O Si Si Si Si Si O O O O O O O O O Si Si Si Si O Si O Si O O O Hf O O O O O O O Hf Hf O O O O O Hf Hf O O O O O O Hf Hf O O Hf O Hf O O Hf Hf O Hf Hf O O Hf O Hf O O Hf O O O O O O Hf O Hf O O Hf O O O Hf O Hf Hf O O Hf Hf O O O Y O O O O Mo O O Y O O O Y O Mo O O O Mo Mo O O Y O", "tags": "11101100100001111100010011001010101110101001101101000000001100000111111121221212111222211121221111211111122112211222122221212222112211121122211211111111111111111111111111", "positions_angstrom": [[1.976, 3.663, 12.039], [10.204, 4.686, 9.532], [2.337, 0.414, 9.456], [2.556, 7.418, 8.726], [2.531, 2.215, 11.66], [9.198, 9.825, 12.086], [2.048, 0.667, 7.899], [3.734, 3.728, 5.965], [1.585, 9.544, 9.878], [0.396, 8.59, 7.681], [4.088, 7.032, 8.376], [5.14, 9.681, 6.847], [4.251, 5.845, 7.288], [2.253, 1.23, 12.902], [4.844, 0.139, 12.188], [7.892, 4.116, 12.53], [0.077, 7.388, 9.847], [0.746, 5.818, 11.698], [7.866, 5.01, 7.576], [4.957, 4.532, 6.65], [5.914, 10.472, 8.048], [8.287, 0.012, 9.135], [1.022, 4.642, 8.539], [4.654, 8.32, 7.586], [6.377, 1.418, 10.34], [6.607, 8.899, 10.27], [7.579, 8.41, 7.877], [7.849, 2.363, 8.316], [9.032, 0.889, 12.306], [9.134, 9.117, 5.805], [10.172, 1.517, 13.342], [1.551, 3.405, 7.627], [7.112, 4.276, 9.958], [1.189, 8.236, 9.03], [6.441, 9.33, 13.572], [10.149, 5.997, 10.518], [4.658, 8.073, 12.035], [7.139, 3.821, 8.396], [3.468, 5.795, 11.782], [9.204, 5.132, 5.433], [2.13, 5.067, 11.289], [6.347, 9.361, 5.771], [3.873, 10.435, 6.174], [2.199, 4.913, 9.649], [4.832, 9.295, 13.074], [7.524, 7.031, 5.69], [6.191, 6.007, 11.784], [1.759, 1.637, 10.348], [2.306, 0.413, 6.315], [3.928, 0.309, 9.758], [7.704, 5.474, 6.028], [7.001, 9.549, 8.871], [0.225, 5.644, 5.821], [2.143, 3.384, 6.085], [7.676, 8.526, 6.252], [5.615, 3.677, 7.867], [6.231, 4.824, 5.621], [2.024, 1.841, 5.582], [4.849, 6.671, 9.727], [8.942, 1.766, 10.91], [0.423, 7.21, 5.365], [0.58, 5.734, 7.415], [1.295, 9.807, 5.65], [1.266, 4.502, 5.256], [0.193, 8.676, 6.09], [4.76, 6.643, 11.333], [7.43, 5.024, 11.34], [7.894, 1.458, 9.699], [8.618, 6.191, 11.044], [1.132, 1.237, 14.074], [4.107, 2.383, 11.301], [4.906, 1.03, 10.855], [8.937, 6.733, 22.851], [3.106, 2.903, 17.526], [7.188, 9.486, 24.624], [5.44, 8.197, 24.245], [3.551, 2.997, 20.184], [1.942, 4.213, 22.661], [3.395, 8.257, 20.272], [3.691, 1.803, 24.683], [0.449, 8.59, 19.631], [6.66, 2.466, 20.946], [5.196, 5.018, 18.607], [8.944, 2.954, 24.249], [0.189, 0.369, 23.15], [5.445, 4.205, 22.664], [0.193, 1.803, 24.678], [5.594, 2.363, 18.586], [5.831, 7.689, 19.612], [9.442, 5.237, 18.234], [8.938, 8.198, 24.243], [8.966, 9.022, 20.195], [3.685, 9.487, 24.619], [7.189, 7.045, 24.671], [3.755, 0.23, 20.897], [3.542, 0.28, 17.163], [3.892, 5.468, 21.003], [7.068, 5.219, 20.978], [7.189, 5.614, 23.144], [7.174, 1.355, 19.501], [7.641, 2.932, 16.907], [7.06, 7.106, 16.538], [5.249, 9.271, 20.65], [1.368, 2.647, 14.922], [1.882, 9.605, 20.548], [3.686, 7.047, 24.67], [3.689, 4.242, 24.616], [2.053, 4.446, 20.552], [2.763, 9.412, 16.029], [0.185, 9.488, 24.615], [3.688, 5.616, 23.144], [6.255, 8.565, 17.748], [0.636, 3.12, 20.324], [7.193, 1.801, 24.686], [3.69, 0.369, 23.157], [0.191, 4.244, 24.612], [0.102, 1.542, 19.408], [5.443, 9.456, 22.666], [1.94, 6.736, 22.847], [5.444, 2.951, 24.251], [1.942, 1.483, 22.862], [0.124, 2.492, 17.484], [5.439, 6.73, 22.854], [7.166, 10.227, 20.925], [1.937, 9.459, 22.661], [8.942, 4.208, 22.661], [1.942, 2.955, 24.247], [5.442, 1.48, 22.869], [3.823, 1.257, 18.881], [6.607, 4.646, 15.152], [8.94, 1.484, 22.865], [7.191, 0.366, 23.158], [0.302, 5.538, 21.056], [8.967, 0.481, 19.157], [5.539, 10.357, 18.943], [1.938, 8.199, 24.24], [2.186, 5.817, 19.01], [5.413, 3.976, 20.477], [0.188, 5.618, 23.139], [7.194, 4.242, 24.619], [8.933, 9.459, 22.664], [8.95, 5.051, 20.366], [4.047, 6.678, 19.05], [0.19, 7.048, 24.666], [8.662, 3.09, 19.269], [7.967, 6.964, 13.782], [0.495, 6.957, 18.161], [8.892, 7.043, 20.078], [1.346, 0.016, 15.058], [7.646, 1.22, 13.119], [8.032, 8.852, 18.451], [6.716, 6.444, 14.913], [8.421, 0.578, 15.474], [1.506, 8.179, 16.828], [8.034, 3.099, 14.353], [3.706, 4.29, 15.384], [3.851, 9.328, 14.312], [1.326, 5.047, 16.612], [7.786, 8.299, 11.939], [1.854, 0.596, 19.136], [9.24, 3.643, 17.339], [9.476, 4.191, 15.664], [4.306, 7.811, 17.43], [0.174, 0.208, 21.067], [6.855, 0.324, 14.854], [2.26, 3.683, 16.141], [6.132, 9.868, 16.166], [5.169, 6.93, 14.438], [5.413, 3.652, 16.862], [6.04, 1.892, 15.065]]}, "run_times": ["melt and quench of 2 cells with the learned potential PET-MAD, 64 runs (170 atoms): 2,051 to 5,493 s each on 4 vCPUs (AMD EPYC, Intel Xeon).", "r²SCAN relaxation, 128 runs (170 atoms): 131 to 1,350 s each on 16 vCPUs (AMD EPYC, Intel Xeon).", "HSE06 single point, 4 runs (170 atoms): 487 to 845 s each on 16 vCPUs (AMD EPYC, Intel Xeon)."]}